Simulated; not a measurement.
{"formula": "TbAg2O4", "space_group": "C2/c", "property": "magnetic ground state among collinear orders", "method": {"name": "r²SCAN", "program": "our DFT code", "known_error": "On insulators without a U in our tests, it told rightly whether a magnet has a net moment or is an antiferromagnet in 124 of 135, missed measured ordered moments by 0.4 μB on average, and gave an order to 9 of 22 that really have none. Its competing phases and elements may have used any of our builds. Put on one zero, their energies agreed within 0.13 meV per atom in nine of ten, but about one magnetic run in fifty ended in another state."}, "notes": ["The moments are spins alone, and a site's is that within a sphere whose radius is about 0.4 of its atom's shortest bond.", "A label such as Ag1 counts that element's sites, in the structure's order.", "Tb is calculated as trivalent, with its 4f electrons held in the core, so their moment and levels are left out. Its PAW file is pslibrary's, regenerated with an added f projector that was set by agreement with VASP.", "Tb's filled 4f level can really lie above the anions' bands, and narrow the gap greatly."], "caution": "Some of these results are doubtful; see the notes after them.", "values": {"magnetic_order_without_4f_moments": "antiferromagnetic", "kind_of_order_is_decided_in_this_method": true, "net_moment_without_4f_moments_μB_per_formula_unit": 0.0, "site_moments_without_4f_moments_μB": {"Ag1": [0.38, -0.38], "O1": [0.12, -0.12], "O2": [0.12, -0.12]}, "list_of_orders": [{"order": "the ground state's order (spins opposed in all of the Ag1–Ag1 pairs at 2.94 Å, none at 5.85 Å and none at 5.99 Å)", "energy_meV_per_magnetic_atom": -13.1}, {"order": "spins opposed in all of the Ag1–Ag1 pairs at 2.94 Å, all at 5.85 Å and none at 5.99 Å", "energy_meV_per_magnetic_atom": -11.0}, {"order": "spins opposed in half of the Ag1–Ag1 pairs at 2.94 Å, none at 5.85 Å and none at 5.99 Å", "energy_meV_per_magnetic_atom": -8.1}, {"order": "spins opposed in half of the Ag1–Ag1 pairs at 2.94 Å, half at 5.85 Å and none at 5.99 Å", "energy_meV_per_magnetic_atom": -7.3}, {"order": "parallel spins", "energy_meV_per_magnetic_atom": 0}]}, "structure": {"cell": {"a": 8.191, "b": 10.059, "c": 5.879, "beta": 133.11}, "sites": [["Ag", "4a", 0, 0, 0], ["Ag", "4c", 0.25, 0.25, 0], ["Tb", "4e", 0, 0.3753, 0.25], ["O", "8f", 0.1678, 0.1839, 0.2317], ["O", "8f", 0.1852, 0.4289, 0.0794]], "relaxed_in": "r²SCAN", "starting_structure": "a guess, made by putting other elements into another crystal's structure, and relaxing or resizing it with learned potentials"}, "ground_state": {"method": "r²SCAN", "program": "our DFT code", "energy_above_hull_meV_per_atom": 0}, "notes_on_the_results": {"notes": ["By their coarse meshes of k-points, the list's energies can be several meV off.", "Spins are opposed in all of the Ag1–Ag1 pairs at 2.94 Å. The spins form alternating (1 0 −1) layers, 2.9 Å apart.", "This is the lowest state found from ten collinear starts. The list's distances and energies, per magnetic atom, are from rougher runs with fewer k-points, on the structure relaxed from parallel spins. With the two compared states relaxed and with the full k-points, this state lies 13.2 meV per magnetic atom below parallel spins. The list leaves out further states, from −4.9 up. In the list, the state at 0 is a metal. The atoms that count as magnetic here are half of the Ag.", "Without a U, the gap in r²SCAN of a compound with moments on an open d shell can be several times too narrow."]}}